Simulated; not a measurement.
{"material": "amorphous Ge₂₆Si₅Se₆₉", "family": "selector and phase-change alloys", "design": {"base": "Se", "second": "Ge", "second_percent": 26, "third": "Si", "third_percent": 5, "fourth": null, "fourth_percent": 0}, "nominal_atomic_percent": {"Ge": 26.0, "Se": 69.0, "Si": 5.0}, "method": "One cell of this glass, which learned potentials quenched from the melt and DFT then relaxed. One cell's values scatter about the glass's. The melts were cooled under a load, which was chosen to bring six trial glasses near their measured densities. So fast a quench leaves more disorder than a real glass has, and the composition may really crystallise or unmix. VASP then calculated the cells in r²SCAN+rVV10 at one k-point, without spin. A cell counts as relaxed if no force is over 0.15 eV/Å. A learned potential proposes how the ions follow a strain or a field, and directions in which it slides are pinned. That can leave one cell's modulus a fifth too high. The moduli are Voigt's averages, an upper bound. Neighbours are counted within 0.4 Å of the sum of their covalent radii but not across four-membered rings, and their means are over the atoms. The mean bond length averages each kind of bond's median. The formation energy is from the elements' crystals and molecules, whose runs had their own cutoff and k-meshes, with no correction. The electrons' responses are plain r²SCAN's. The spectrum is of independent electrons on a finer mesh, with the empty bands raised by HSE06's shift. Tauc's line is fitted where α is 100,000 to 400,000 per cm. The index is at 1550 nm, from that spectrum alone. The index leaves out the defects' absorption, below the Tauc gap or under 0.25 eV in r²SCAN. A nearly gapless cell's index can be a fifth from the others'.", "check_against_measurements": {"summary": "Against measurements on chalcogenide films and glasses, this method's mean error, and its root-mean-square error in a change, were: density 3% low and 4% (32 cases, and 1 with no value); Young's modulus 14% low and 20% (32 cases); index 7% high and 11% (18 cases); dielectric constant κ 4% high and 24% (8 cases, and 2 with no value); Tauc gap 22% low and 29% (27 cases). Over amorphous materials of all sorts, they were 1% high and 2% for 50 bond lengths, and 1% high and 13% for 53 coordination numbers. Between like materials the Tauc gap did no better than predicting no change. There were too few cases to judge dielectric constant κ. No formation energy or thermal conductivity was compared.", "properties": {"density": {"bar": "met", "least_change_taken_as_resolved": "10%"}, "Young's modulus": {"bar": "missed, with an error in a change of 20%, against a bar of 13% and 44% for predicting no change", "least_change_taken_as_resolved": "22%"}, "refractive index": {"bar": "missed, with an error in a change of 11%, against a bar of 3.5% and 22% for predicting no change", "least_change_taken_as_resolved": "13%"}, "mean bond length": {"bar": "missed, with an error in a change of 2.7% among films, against a bar of 2% and 22% for predicting no change", "least_change_taken_as_resolved": "4%"}, "mean coordination number": {"bar": "missed, with an error in a change of 13% (15% among films), against a bar of 10% and 69% for predicting no change", "least_change_taken_as_resolved": "17%"}}, "failed": {"Tauc gap, between like materials": "an error in a change of 29%, against a bar of 9% and 24% for predicting no change"}}, "atoms_in_the_cell": {"Ge": 26, "Se": 69, "Si": 5}, "density_g_per_cm3": 3.997, "youngs_modulus_gpa": 13.669, "mean_coordination": 2.62, "mean_bond_length_angstrom": 2.363, "formation_energy_ev_per_atom": -0.21, "static_dielectric_constant": 8.215, "refractive_index": 2.398, "tauc_gap_ev": 1.573, "bulk_modulus_gpa": 12.064, "shear_modulus_gpa": 5.213, "electronic_dielectric_constant": 5.719, "hse06_gap_between_levels_at_gamma_ev": 0.956, "failures": [], "structure_from_the_learned_potential": {"cubic_cell_side_angstrom": 14.505, "positions_angstrom": {"Ge": [[7.39, 2.645, 0.878], [12.401, 8.349, 4.552], [10.29, 4.297, 11.484], [10.907, 9.516, 11.259], [4.067, 8.637, 11.543], [0.722, 3.312, 11.986], [2.934, 2.497, 4.253], [12.195, 5.983, 5.173], [14.109, 14.292, 10.83], [10.069, 3.126, 6.075], [8.123, 2.061, 11.78], [11.842, 12.525, 13.155], [10.929, 11.539, 5.122], [9.521, 8.035, 8.532], [6.306, 1.783, 8.513], [2.552, 10.067, 8.433], [2.146, 13.822, 2.834], [7.371, 10.946, 4.572], [13.794, 8.732, 1.806], [5.237, 9.38, 6.052], [1.97, 7.797, 14.309], [7.592, 9.085, 11.674], [0.414, 4.741, 5.157], [2.79, 6.66, 6.989], [1.945, 10.993, 1.45], [1.494, 1.957, 0.803]], "Se": [[6.574, 13.153, 4.39], [5.751, 9.1, 13.165], [0.143, 8.832, 4.013], [1.286, 8.077, 8.185], [7.237, 10.393, 6.874], [5.817, 9.36, 3.74], [11.55, 5.455, 12.999], [14.388, 6.914, 0.45], [4.436, 10.241, 9.844], [3.234, 13.135, 0.736], [0.635, 5.612, 11.408], [4.324, 6.459, 10.618], [10.475, 1.921, 11.762], [10.082, 2.719, 8.415], [9.433, 10.681, 3.478], [9.51, 0.006, 2.134], [11.723, 9.712, 6.379], [2.759, 3.502, 2.116], [6.201, 4.13, 8.44], [1.649, 11.718, 3.679], [11.684, 7.818, 9.896], [12.65, 12.939, 4.281], [9.73, 3.111, 1.201], [11.503, 8.5, 2.336], [14.309, 3.135, 14.17], [11.321, 11.759, 0.827], [7.885, 4.385, 11.574], [5.084, 7.26, 7.088], [0.235, 0.494, 2.173], [12.76, 10.876, 11.743], [14.339, 10.659, 0.479], [3.32, 5.884, 14.131], [6.856, 1.241, 13.582], [1.68, 13.252, 10.199], [1.898, 9.131, 12.349], [3.11, 3.08, 11.855], [6.252, 4.741, 0.941], [7.704, 7.369, 10.117], [13.34, 4.912, 3.39], [7.684, 0.822, 6.848], [9.671, 13.385, 12.73], [13.154, 0.422, 7.624], [6.058, 1.269, 2.341], [2.218, 6.221, 4.728], [13.571, 5.369, 7.005], [10.95, 4.801, 9.227], [9.941, 5.417, 5.449], [11.737, 1.892, 4.828], [0.98, 2.486, 5.537], [7.964, 2.448, 5.215], [3.156, 8.961, 1.516], [9.698, 5.396, 0.608], [10.01, 13.127, 6.617], [4.755, 3.689, 5.169], [2.479, 4.637, 8.185], [3.537, 0.221, 4.463], [7.64, 11.187, 10.51], [12.449, 13.419, 9.358], [9.634, 10.602, 9.473], [9.495, 9.157, 13.105], [7.823, 5.915, 2.166], [3.994, 1.337, 8.078], [6.986, 0.49, 10.339], [3.38, 10.797, 6.337], [2.917, 0.649, 13.867], [14.066, 2.145, 10.309], [13.625, 14.079, 13.165], [7.241, 12.234, 0.771], [0.703, 11.483, 8.928]], "Si": [[2.845, 5.382, 11.962], [7.328, 13.885, 2.38], [9.398, 12.946, 0.451], [4.262, 3.481, 7.385], [11.808, 14.357, 5.88]]}}, "structure_relaxed_by_dft": {"cubic_cell_side_angstrom": 14.592, "positions_angstrom": {"Ge": [[7.448, 2.671, 0.877], [12.398, 8.377, 4.545], [10.708, 4.043, 11.478], [10.958, 9.508, 11.26], [4.107, 8.67, 11.615], [0.651, 3.356, 12.129], [2.957, 2.601, 4.271], [12.244, 5.998, 5.134], [14.161, 14.341, 10.943], [10.148, 3.014, 6.07], [8.299, 2.096, 11.845], [11.773, 12.563, 13.205], [10.98, 11.592, 5.169], [9.505, 8.055, 8.58], [6.377, 1.872, 8.56], [2.546, 10.134, 8.534], [2.11, 13.985, 2.982], [7.39, 11.094, 4.618], [13.838, 8.926, 1.804], [5.262, 9.498, 6.137], [1.957, 7.969, 14.356], [7.605, 9.09, 11.711], [0.47, 4.904, 5.11], [2.818, 6.772, 6.994], [1.88, 11.17, 1.459], [1.361, 1.983, 0.809]], "Se": [[6.554, 13.29, 4.431], [5.783, 9.174, 13.235], [0.043, 8.987, 4.032], [1.293, 8.152, 8.218], [7.248, 10.572, 6.934], [5.823, 9.487, 3.815], [12.1, 5.112, 12.942], [14.437, 7.137, 0.403], [4.481, 10.245, 9.886], [3.247, 13.287, 0.877], [0.624, 5.654, 11.515], [4.327, 6.472, 10.731], [10.616, 1.691, 11.902], [10.056, 2.542, 8.401], [9.451, 10.754, 3.53], [9.513, 14.541, 2.169], [11.702, 9.705, 6.398], [2.771, 3.472, 2.074], [6.311, 4.225, 8.401], [1.812, 11.793, 3.728], [11.649, 7.745, 9.944], [12.765, 12.929, 4.357], [9.747, 3.044, 1.474], [11.543, 8.625, 2.312], [14.18, 3.182, 14.253], [11.289, 11.803, 0.81], [8.298, 4.409, 11.551], [5.115, 7.363, 7.134], [0.18, 0.486, 2.24], [12.759, 10.951, 11.781], [14.381, 10.896, 0.48], [3.308, 6.05, 14.26], [6.898, 1.358, 13.591], [1.627, 13.138, 10.524], [1.924, 9.229, 12.357], [3.063, 3.14, 12.105], [6.383, 4.804, 0.782], [7.634, 7.429, 10.09], [13.457, 4.994, 3.351], [7.762, 0.795, 6.963], [9.562, 13.361, 12.829], [13.251, 0.456, 7.655], [6.057, 1.319, 2.315], [2.3, 6.363, 4.706], [13.708, 5.544, 6.951], [11.419, 4.353, 9.191], [10.021, 5.32, 5.439], [11.845, 1.826, 4.819], [1.004, 2.649, 5.551], [8.096, 2.238, 5.161], [3.14, 9.186, 1.458], [9.828, 5.335, 0.867], [10.117, 13.208, 6.668], [4.826, 3.754, 5.163], [2.549, 4.744, 8.194], [3.502, 0.309, 4.581], [7.685, 11.19, 10.542], [12.551, 13.519, 9.381], [9.664, 10.597, 9.477], [9.541, 9.098, 13.105], [7.936, 5.981, 2.105], [4.045, 1.467, 8.15], [7.111, 0.575, 10.37], [3.386, 10.895, 6.452], [2.792, 0.531, 14.007], [14.239, 2.095, 10.393], [13.506, 14.182, 13.244], [7.193, 12.316, 0.837], [0.686, 11.537, 9.019]], "Si": [[2.83, 5.439, 12.104], [7.305, 14.006, 2.413], [9.357, 12.987, 0.482], [4.335, 3.59, 7.387], [11.934, 14.415, 5.917]]}}, "run_times": ["melt and quench on a learned NEP in LAMMPS, and an anneal on PET-MAD-S 1.6, 6 runs (100 atoms): 707 to 730 s each on 4 vCPUs (Intel Xeon).", "r²SCAN+rVV10 relaxation in VASP, 6 runs (100 atoms): 490 to 1,233 s each on 16 vCPUs (AMD EPYC, Intel Xeon).", "r²SCAN response to a field in VASP, 4 runs (100 atoms): 1,312 to 2,384 s each on 16 vCPUs (AMD EPYC, Intel Xeon).", "r²SCAN+rVV10 force constants in VASP, 4 runs (100 atoms): 502 to 695 s each on 16 vCPUs (AMD EPYC, Intel Xeon).", "r²SCAN+rVV10 elastic constants in VASP, 6 runs (100 atoms): 730 to 1,146 s each on 16 vCPUs (AMD EPYC, Intel Xeon).", "HSE06 levels in VASP, 4 runs (100 atoms): 155 to 227 s each on 16 vCPUs (AMD EPYC, Intel Xeon).", "r²SCAN optical spectrum in VASP, 4 runs (100 atoms): 433 to 689 s each on 16 vCPUs (AMD EPYC, Intel Xeon)."]}